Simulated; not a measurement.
{"formula": "Y2TiGe2", "space_group": "P4/mbm", "property": "orbital make-up of the electronic states", "method": {"name": "r²SCAN, with Löwdin's projections of the states", "program": "our DFT code", "known_error": "In our tests on 61 crystals, our DFT code and VASP agreed within 0.05 eV on a centre and 1 point on a share nine times in ten, but another choice of orbitals often changes a share by 10 to 60% of itself, and typically moves a centre by 0.1 eV, or by 0.3 for an early metal's d and 0.7 for a metal's p."}, "notes": ["Our DFT code projects the states on free atoms' orbitals, made orthogonal by Löwdin's method, and our own script averages over energy, so counts and shares are approximate.", "A shell's centre is the mean energy of the middle 80% of its filled states, over all its element's atoms, and its marks are the means around their 10% and 90% points. Its count includes its share of the bonds, so a formally empty shell has one too.", "Energies are from the Fermi level, and states are counted down to −17 eV. A shell may have gaps between its marks, so its centre is a mean and needn't be a level. Weight in a distant band can pull a mark far out, and the centre too.", "Densities of states are of both spins, and are converged to about 5%, except beside narrow peaks and in dips. Those at the Fermi level are averaged over about 0.1 eV, so beside a steep edge they take in its tail.", "The rest of the states lies in shells that aren't named, such as most elements' outer s, or in no orbital, as between the atoms. Most metals' empty p shells aren't projected on, so their neighbours' counts and shares take in part of that weight.", "The d shell of Y is wide enough to take in part of the neighbours' states, so its weight in the filled states and at the Fermi level can be too high.", "The remaining notes are on the crystal's structure and ground state.", "r²SCAN can give a metal moments that are too large, or that the real one lacks, and can choose the wrong order."], "values": {"filled_shells": {"Y 4d": {"electrons_per_atom": 2.1, "centre_eV": -1.99, "lower_mark_eV": -6.8, "upper_mark_eV": -0.4}, "Ti 3d": {"electrons_per_atom": 2.8, "centre_eV": -0.88, "lower_mark_eV": -2.9, "upper_mark_eV": -0.2}, "Ge 4s": {"electrons_per_atom": 1.3, "centre_eV": -8.61, "lower_mark_eV": -10.1, "upper_mark_eV": -6.2}, "Ge 4p": {"electrons_per_atom": 3.1, "centre_eV": -2.47, "lower_mark_eV": -4.8, "upper_mark_eV": -1.1}}, "states_at_the_fermi_level_per_eV_per_atom": 0.44, "mean_states_per_eV_per_atom_in_ranges_from_the_fermi_level": {"−1.5 to 0 eV": 0.77, "−0.3 to 0 eV": 0.7, "0 to 0.3 eV": 0.49, "0 to 1.5 eV": 0.52}, "shares_at_the_fermi_level_percent": {"Ti 3d": 43, "Y 4d": 39, "Ge 4p": 10, "the rest": 8}, "states_at_the_fermi_level_per_eV_per_atom_of_its_element": {"Y 4d": 0.43, "Ti 3d": 0.95, "Ge 4s": 0.004, "Ge 4p": 0.1}}, "structure": {"cell": {"a": 7.179, "c": 4.25}, "sites": [["Y", "4g", 0.1777, 0.6777, 0], ["Ti", "2b", 0, 0, 0.5], ["Ge", "4h", 0.3739, 0.8739, 0.5]], "relaxed_in": "r²SCAN", "starting_structure": "a calculated one from the Alexandria database"}, "ground_state": {"method": "r²SCAN", "program": "our DFT code", "energy_above_hull_meV_per_atom": 79, "magnetic_order": "antiferromagnetic"}, "notes_on_the_results": {"notes": ["Within 1.5 eV of the Fermi level the density of states, per eV and atom and averaged over about 0.1 eV, is highest (1.26) at −0.60 eV. It stays above half of that from −0.83 to −0.12 eV. Within 1.5 eV of the Fermi level it is lowest (0.35) at +0.30 eV."]}, "run_times": {"this_property": ["Our DFT code, r²SCAN single point with density of states (20 atoms, 5×5×5 k-mesh, 648-point k-mesh for the density of states, spin-polarised): 83 s on 16 vCPUs (Intel Xeon)."]}}